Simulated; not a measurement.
{"formula": "Ga3SiCN3", "space_group": "Pm", "property": "spin–orbit splittings at the band edges", "method": {"name": "r²SCAN with spin–orbit coupling", "program": "dft", "known_error": "In our tests on 11 semiconductors with no atom heavier than tellurium, r²SCAN's split-off energies were typically 5% under the measured ones (in Carrier and Wei, arXiv:cond-mat/0403409), while its gaps are usually too narrow, and its spin splittings have had only one test against measurement (Sakano et al., arXiv:1205.3005)."}, "notes": ["The bands, and so the gap, were made self-consistent with spin–orbit coupling, with no atom moved.", "The remaining notes are on the crystal's structure and ground state.", "The gap in r²SCAN is typically 20 to 30% too narrow, by our tests."], "structure": {"cell": {"a": 5.141, "b": 3.145, "c": 5.457, "beta": 90.33}, "sites": [["Ga", "1a", 0, 0, 0], ["Ga", "1a", 0.4956, 0, 0.6673], ["Ga", "1b", 0.4999, 0.5, 0.1746], ["Si", "1b", 0.9971, 0.5, 0.5007], ["C", "1a", 0.8829, 0, 0.6503], ["N", "1a", 0.3805, 0, 0.0061], ["N", "1b", 0.3446, 0.5, 0.5006], ["N", "1b", 0.8839, 0.5, 0.1908]], "relaxed_in": "r²SCAN", "starting_structure": "a calculated one from the Open Quantum Materials Database"}, "values": {"r²SCAN_gap_without_the_coupling_eV": 3.04, "r²SCAN_gap_with_the_coupling_eV": 3.04, "valence_top_at": "Γ", "conduction_bottom_at": "Γ", "valence_spin_splitting_meV": 0, "valence_spin_splitting_coefficient_α_eV_Å": "under 0.05", "conduction_spin_splitting_meV": 0, "conduction_spin_splitting_coefficient_α_eV_Å": "under 0.05"}, "ground_state": {"method": "r²SCAN", "program": "dft", "energy_above_hull_meV_per_atom": 52, "magnetic_order": "none"}, "notes_on_the_results": {"notes": ["Without the coupling, the valence edge at Γ has three levels within 235 meV. With it, the second pair of levels there lies 157 meV lower than the first, and the third 236 meV lower. The closest fit to one threefold level has a split-off energy of 13 meV. That doesn't count as a value, since unrelated levels can fit so small an energy by chance.", "Without the coupling, the conduction edge isn't a threefold level that lies clear of the other bands, so it gets no split-off energy.", "Spins at the valence edge: the band's two branches lie within 1 meV of each other. Near Γ they have no splitting that is linear in k, or one with a coefficient under 0.05 eV Å.", "Spins at the conduction edge: the band's two branches lie within 1 meV of each other. Near Γ they have no splitting that is linear in k, or one with a coefficient under 0.05 eV Å."]}, "run_times": {"this_property": ["r²SCAN+SOC single point with band energies (8 atoms, 90 k-points, with a search for the band edges over many further k-points): 8 s on 16 vCPUs (AMD EPYC)."]}}